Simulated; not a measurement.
{"formula": "Na3Sr2PdO6", "space_group": "C2/m", "property": "orbital make-up of the electronic states", "method": {"name": "r²SCAN, with Löwdin's projections of the states", "program": "our DFT code", "known_error": "In our tests on 61 crystals, our DFT code and VASP agreed within 0.05 eV on a centre and 1 point on a share nine times in ten, but another choice of orbitals often changes a share by 10 to 60% of itself, and typically moves a centre by 0.1 eV, or by 0.3 for an early metal's d and 0.7 for a metal's p."}, "notes": ["Our DFT code projects the states on free atoms' orbitals, made orthogonal by Löwdin's method, and our own script averages over energy, so counts and shares are approximate.", "A shell's centre is the mean energy of the middle 80% of its filled states, over all its element's atoms, and its marks are the means around their 10% and 90% points. Its count includes its share of the bonds, so a formally empty shell has one too.", "What a shell has below the lowest energy that is counted, as in the 2s bands of N, O and F, is left out, so its count can be short.", "Energies are from the Fermi level, and states are counted down to −12 eV. A shell may have gaps between its marks, so its centre is a mean and needn't be a level. Weight in a distant band can pull a mark far out, and the centre too.", "Densities of states are of both spins, and are converged to about 5%, except beside narrow peaks and in dips. Those at the Fermi level are averaged over about 0.1 eV, so beside a steep edge they take in its tail.", "The rest of the states lies in shells that aren't named, such as most elements' outer s, or in no orbital, as between the atoms. Most metals' empty p shells aren't projected on, so their neighbours' counts and shares take in part of that weight.", "The empty d shell of Sr is projected on for the shares, and not for the counts.", "The d shell of Sr is wide enough to take in part of the neighbours' states, so its weight at the Fermi level can be too high.", "The remaining notes are on the crystal's structure and ground state.", "Without a U, r²SCAN can turn an insulating oxide or halide with moments into a metal.", "r²SCAN can give a metal moments that are too large, or that the real one lacks, and can choose the wrong order."], "structure": {"cell": {"a": 5.912, "b": 10.399, "c": 5.781, "beta": 109.28}, "sites": [["Na", "2a", 0, 0, 0], ["Na", "4g", 0, 0.3556, 0], ["Sr", "4h", 0, 0.1689, 0.5], ["Pd", "2d", 0, 0.5, 0.5], ["O", "4i", 0.285, 0, 0.7081], ["O", "8j", 0.2101, 0.362, 0.7222]], "relaxed_in": "r²SCAN", "starting_structure": "a calculated one from the Alexandria database"}, "values": {"filled_shells": {"Pd 4d": {"electrons_per_atom": 7.8, "centre_eV": -3.88, "lower_mark_eV": -4.8, "upper_mark_eV": -0.4}, "O 2p": {"electrons_per_atom": 5.1, "centre_eV": -1.57, "lower_mark_eV": -4.0, "upper_mark_eV": -0.4}}, "states_at_the_fermi_level_per_eV_per_atom": 0.53, "mean_states_per_eV_per_atom_in_ranges_from_the_fermi_level": {"−1.5 to 0 eV": 1.16, "−0.3 to 0 eV": 0.73, "0 to 0.3 eV": 0.28, "0 to 1.5 eV": 0.056}, "shares_at_the_fermi_level_percent": {"O 2p": 66, "Pd 4d": 27, "Sr 4d": 2, "the rest": 5}, "states_at_the_fermi_level_per_eV_per_atom_of_its_element": {"Sr 4d": 0.072, "Pd 4d": 1.71, "O 2p": 0.7}}, "ground_state": {"method": "r²SCAN", "program": "our DFT code", "energy_above_hull_meV_per_atom": 85, "magnetic_order": "ferromagnetic"}, "notes_on_the_results": {"notes": ["Within 1.5 eV of the Fermi level the density of states, per eV and atom and averaged over about 0.1 eV, is highest (1.39) at −1.15 eV. It stays above half of that from −1.58 to −0.12 eV, which reaches beyond those 1.5 eV. Within 1.5 eV of the Fermi level it is lowest (0.000) at +1.10 eV.", "The remaining notes are on the crystal's structure and ground state.", "The ground state's Fermi level lies about 0.2 eV below a gap of about 1.7 eV, with 1 hole between them for every 12 atoms."]}, "run_times": {"this_property": ["Our DFT code, r²SCAN single point with density of states, 2 runs (12 atoms, 7×7×7 k-mesh, 2,352-point k-mesh for the density of states, spin-polarised): 2.5 to 2.6 min each on 16 vCPUs (Intel Xeon).", "Of these, the runs added for the analysis of the shells (methods run: r²SCAN) used 40 vCPU-minutes.", "Of these, the runs added for the analysis of the Fermi level (methods run: r²SCAN) used 41 vCPU-minutes.", "A calculation may also rest on runs that weren't added for it."]}}